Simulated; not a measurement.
{"formula": "Cs2Ag2TiS4", "space_group": "P4_2/mcm", "property": "relaxed structure and formation energy", "method": {"name": "r²SCAN+rVV10", "program": "dft", "known_error": "On compounds with a large volume per atom in our tests, it missed measured formation enthalpies by 0.06 eV per atom and volumes by 1.7% on average. Its competing phases and elements may have used any of our builds. Put on one zero, their energies agreed within 0.13 meV per atom in nine of ten, but about one magnetic run in fifty ended in another state."}, "notes": ["A learned potential took the relaxation's first steps, and DFT finished it. No distortion of lower symmetry was looked for, except any that an order of spins or orbitals brings, so the crystal may be unstable against one.", "The hull is built from a list of measured and predicted phases of these elements, in the same method. Most of those were relaxed by a learned potential and then loosely by DFT, which in a few left the potential's cell as it was.", "In our tests the cohesive energies of 22 transition metals missed by 0.4 eV per atom on average, and a compound carries its elements' errors in proportion.", "The formation energy is relative to bcc Cs, fcc Ag, ω-Ti (lower in r²SCAN+rVV10 than its usual form) and orthorhombic S₈.", "Our list of phases has no other structure of this formula, so none was compared.", "r²SCAN+rVV10 puts Cu's and Ag's filled d levels too high, so such a compound's gap is typically 0.6 to 1.1 eV too narrow, and can close."], "structure": {"cell": {"a": 6.005, "c": 13.597}, "sites": [["Cs", "4i", 0.2714, 0.2714, 0], ["Ag", "4e", 0, 0.5, 0.25], ["Ti", "2b", 0, 0, 0.25], ["S", "8o", 0.2158, 0.2158, 0.3513]], "relaxed_in": "r²SCAN+rVV10", "before_relaxation": {"source": "a measured one from the Crystallography Open Database", "space_group": "P4_2/mcm", "cell": {"a": 6.024, "c": 13.566}, "sites": [["Cs", "4i", 0.2714, 0.2714, 0], ["Ag", "4e", 0, 0.5, 0.25], ["Ti", "2b", 0, 0, 0.25], ["S", "8o", 0.2148, 0.2148, 0.3519]]}}, "values": {"formation_energy_eV_per_atom": -1.196, "energy_above_hull_meV_per_atom": 0, "cohesive_energy_eV_per_atom": 3.99, "band_gap_eV": 1.75, "gap_is_direct": false, "least_direct_gap_eV": 2.08, "density_g_per_cm3": 4.46, "volume_Å3_per_atom": 27.24, "magnetic_order": "none", "dimensions_of_bonding": 3, "is_polar": false, "nearest_neighbours_Å": {"Ti–S": 2.29, "Ag–S": 2.55, "Cs–S": 3.57}, "neighbours": {"Cs": "8 S (4 at 3.57 and 4 at 3.70 Å) [CsS₈ cube]", "Ag": "4 S at 2.55 Å and 2 Ti at 3.00 Å [AgS₄ tetrahedron, angles 96 to 119°]", "Ti": "4 S at 2.29 Å and 4 Ag at 3.00 Å [TiS₄ tetrahedron]", "S": "1 Ti at 2.29 Å, 2 Ag at 2.55 Å and 4 Cs (2 at 3.57 and 2 at 3.70 Å)"}, "shortest_distances_of_other_pairs_Å": {"Cs–Cs": 3.88}, "lowest_mixture_of_other_formulas": [{"formula": "Cs2TiS3", "space_group": "Cmcm", "share_of_atoms": 0.547, "formation_energy_eV_per_atom": -1.66, "structure_is_from": "the Materials Project"}, {"formula": "CsAg7S4", "space_group": "P4/n", "share_of_atoms": 0.381, "formation_energy_eV_per_atom": -0.319, "structure_is_from": "the Materials Project"}, {"formula": "CsTi3S6", "space_group": "P-31m", "share_of_atoms": 0.061, "formation_energy_eV_per_atom": -1.639, "structure_is_from": "our own calculations"}, {"formula": "Cs4Ti3S14", "space_group": "C2/c", "share_of_atoms": 0.011, "formation_energy_eV_per_atom": -1.217, "structure_is_from": "the Materials Project"}], "energy_above_that_mixture_meV_per_atom": -53}, "measured": ["Measured at 153 K: a = 6.024 Å and c = 13.566 Å (Huang and Ibers, Inorganic Chemistry, 2001; COD 4319682). The relaxed volume is 0.4% smaller. In the measured cell, the relaxed fractional coordinates put every atom within 0.02 Å of its measured place.", "The measured optical gap is 2.44 eV, at an unstated temperature, from optical measurements, taken here to be of the form with space group P4_2/mcm (Huang and Ibers, Inorganic Chemistry, 2001).", "Measured: volume 27.35 Å³/atom (153 K, diffraction)."], "notes_on_the_results": {"notes": ["Through its 4 S, Ag shares edges with 2 Ti, and corners with 4 Ag (Ag–S–Ag 113°). Through its 4 S, Ti shares edges with 4 Ag. That count leaves out Cs.", "The relaxed crystal is itself among the listed phases, one from the Materials Project, and the Materials Project or the COD lists a sample in its space group.", "No moments survive from a start with parallel spins.", "The band gap is indirect, from M to Γ. The least direct gap lies at M."]}, "run_times": {"relaxation_and_ground_state": ["r²SCAN+rVV10 single point, 2 runs (18 atoms): 10 s (72 k-points) and 15 s (18 k-points, spin-polarised) on 4 vCPUs (AMD EPYC).", "r²SCAN+rVV10 relaxation (18 atoms, 18 k-points, 5 steps): 11 s on 4 vCPUs (AMD EPYC).", "r²SCAN+rVV10 single point with band energies (18 atoms, 18 k-points, bands at 30 k-points): 13 s on 16 vCPUs (Intel Xeon).", "r²SCAN+rVV10 single point with band energies (18 atoms, 18 k-points, bands at 11 k-points): 8 s on 4 vCPUs (AMD EPYC).", "Together these used 6.4 vCPU-minutes."]}}